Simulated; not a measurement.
{"material": "AlN with Ca on 12.5% of the cation sites and compensating vacancies on 4.17% of the N sites, stress-free", "series": ["AlN with 6 X on cation sites and 2 anion vacancies, in a cell of 48 formula units, stress-free: the element X changes", "AlN with 3n Ca on cation sites and n anion vacancies, in a cell of 48 formula units, stress-free: the number n changes", "Wurtzites with 6 Ca on cation sites and 2 anion vacancies, in a cell of 48 formula units, stress-free: the host changes"], "method": "Plane-wave PAW DFT in our DFT code, with static nuclei, in a neutral periodic cell of 48 formula units, Al42Ca6N46. Structures were searched with the learned potential PET-MAD, which also proposed the steps, and relaxed on r²SCAN+rVV10's forces at the k-point (¼, ¼, ¼). Values in r²SCAN, PBEsol and LDA are each relaxed again in that functional, on its own lattice, and HSE06's are single points on the r²SCAN+rVV10 structures. Energies, gaps and charges are taken on four k-points that include Γ, after a search for lower electronic states, which also tries spin in the main method, and in the others if the gap is narrow. A gap is between the last filled and the first empty level there, a defect's included. The smooth cutoff is centred at 570 eV, or 510 eV in HSE06. The cell's size and c/a are free, and it keeps its hexagonal shape. The cations are in one fixed quasi-random arrangement. Coordinations are Hoppe's effective ones, with their weighted bond lengths. The dopants' and vacancies' sites aren't searched again in the reversed state, so it can differ in energy.", "known_errors": ["The checks against measurements give mean differences, for r²SCAN+rVV10 unless another method is named. Our marks were set beforehand. A value's is in brackets, and changes between compositions or stresses have to be within 50% of their size, with 80% going the right way.", "The polarisation, against the remanent one of AlScN, AlBN, AlYN, AlGdN, GaScN and ZnMgO films: 7% off on 15 values (mark 10%); the changes are 37% off; 6 of 6 go the right way. This met our marks.", "The steepest slope of a uniform reversal's energy against its polarisation, in stress-free cells, against alloy films' coercive fields: 4.0 times as large on 9 values (mark 50%). This missed our marks. In clamped AlScN it's 6 times. Films switch by nuclei and moving walls.", "That slope's relative changes, against those of coercive fields: the changes are 39% off; 12 of 14 go the right way. This met our marks.", "Barriers have no measured values. Other dopants weren't checked, nor the effects of vacancies.", "VASP's r²SCAN+rVV10 differs by 1% on 6 barriers (of 228 meV per formula unit on average).", "In undoped crystals, on 24 barriers (of 409 meV per formula unit on average), the differences from the RPA are 3% for r²SCAN+rVV10, 4% for r²SCAN, 8% for PBEsol, 4% for LDA and 2% for HSE06.", "The free path is searched twice, the second time harder, and the lower sound one is kept. ", "Our DFT code warns that the Berry phases' mesh is coarse, but 2×2×4 k-points changed 7 polarisations by 0.2% at most.", "Another quasi-random arrangement of the dopants changed 12 uniform barriers by 4% on average, and 19 meV per formula unit at most."], "starting_state": {"r²SCAN+rVV10": {"a_A": 3.178, "c_A": 5.01, "c_over_a": 1.577, "mean_u": 0.3939, "least_and_most_buckling_of_a_column_A": [-0.01, 0.73], "volume_per_cation_site_A3": 21.91, "by_element": {"Al": {"coordination": 3.9, "bond_A": 1.895, "bader_charge_e": 2.49}, "Ca": {"coordination": 3.4, "bond_A": 2.259, "bader_charge_e": 1.41}, "N": {"coordination": 3.7, "bond_A": 1.904, "bader_charge_e": -2.46}}}, "gap_eV": {"r²SCAN+rVV10": 0.9, "HSE06": 1.64}}, "uniform_reversal": {"by the layered hexagonal structure": {"motion": "Each buckled layer flattens, and buckles the other way.", "no_band_to_a_reversed_state": "In r²SCAN+rVV10 the reversed state had 2 of its 24 columns turn back. It ended with a mean buckling of 0.48 Å the reversed way, 1 column flat, and its atoms 0.18 Å rms sideways from their sites."}}, "run_times": ["one route's r²SCAN+rVV10 relaxations and elastic bands in our DFT code, with starts and steps from PET-MAD (94 atoms): 669 s on 8 vCPUs (AMD EPYC 9755).", "r²SCAN+rVV10 single points in our DFT code, with a search for lower electronic states and Bader charges (94 atoms): 306 s on 8 vCPUs (AMD EPYC 9755).", "the phases, bands and saddle relaxed again in r²SCAN, in our DFT code, with steps from PET-MAD (94 atoms): 145 s on 8 vCPUs (AMD EPYC 9755).", "r²SCAN single points in our DFT code, with a search for lower electronic states (94 atoms): 139 s on 8 vCPUs (AMD EPYC 9755).", "the phases, bands and saddle relaxed again in PBEsol, in our DFT code, with steps from PET-MAD (94 atoms): 106 s on 8 vCPUs (AMD EPYC 9755).", "PBEsol single points in our DFT code, with a search for lower electronic states (94 atoms): 175 s on 8 vCPUs (AMD EPYC 9755).", "the phases, bands and saddle relaxed again in LDA, in our DFT code, with steps from PET-MAD (94 atoms): 207 s on 8 vCPUs (Intel Xeon Platinum 8124M).", "LDA single points in our DFT code, with a search for lower electronic states (94 atoms): 127 s on 8 vCPUs (AMD EPYC 9755).", "HSE06 single points in our DFT code, with a search for lower electronic states (94 atoms): 52 s on one H100."]}